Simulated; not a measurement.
{"formula": "MnAu6Zn5", "space_group": "P2/m", "property": "plasma frequency and Fermi velocity", "method": {"name": "r²SCAN", "program": "The DFT code and BoltzTraP2 26.3.1", "known_error": "In our tests on 28 metals, its plasma frequencies missed the measured ones by 13% in the median and were mostly too high, most of all in the magnets Fe and FeSn, at 1.7 and 2.6 times the measured."}, "notes": ["The sums over the Fermi surface are at 300 K, without spin–orbit coupling. The plasma frequency is Drude's, unscreened. All electrons are taken to have one mean free path λ, which isn't calculated. Correlations that make electrons heavier are left out.", "These are the figures of the magnetic order that is given, and can change much with that order.", "The remaining notes are on the crystal's structure and ground state.", "r²SCAN can give a metal moments that are too large, or that the real one lacks, and can choose the wrong order."], "caution": "Some of these results are doubtful; see the notes after them.", "structure": {"cell": {"a": 4.462, "b": 6.366, "c": 7.012, "beta": 108.19}, "sites": [["Mn", "1a", 0, 0, 0], ["Au", "2j", 0.5, 0.2574, 0], ["Au", "4o", 0.1719, 0.2492, 0.3399], ["Zn", "1b", 0, 0.5, 0], ["Zn", "2m", 0.3367, 0, 0.6771], ["Zn", "2n", 0.3323, 0.5, 0.6685]], "relaxed_in": "r²SCAN", "starting_structure": "a calculated one from the Alexandria database"}, "values": {"plasma_frequency_eV": 6.64, "rms_fermi_velocity_1e5_m_per_s": 9.94, "resistivity_times_mean_free_path_1e-16_ohm_m2": 11.7, "lowest_plasma_frequency_eV": 6.05, "highest_plasma_frequency_eV": 7.45, "resistivity_times_mean_free_path_along_best_axis_1e-16_ohm_m2": 9.65, "resistivity_times_mean_free_path_along_worst_axis_1e-16_ohm_m2": 13.7}, "ground_state": {"method": "r²SCAN", "program": "dft", "energy_above_hull_meV_per_atom": 10, "magnetic_order": "antiferromagnetic"}, "notes_on_the_results": {"notes": ["The plasma frequency is 7.45 eV along a, 6.34 along b and 6.05 normal to the ab plane, with a root mean square of 6.64. On their own k-mesh, these sums have 0.27 states per eV and atom at the Fermi level.", "The resistivity times λ is 9.65 × 10⁻¹⁶ Ω m² along a, 12.7 along b and 13.7 normal to the ab plane, with a harmonic mean of 11.7.", "A check of the slopes at some points suggests that the interpolation makes the plasma frequency about 3% too low.", "The remaining notes are on the crystal's structure and ground state.", "The crystal's structure is within 0.1 Å of space group Cmmm.", "Against the structure on which the magnetic orders were first compared, the lowest one's relaxation strains the crystal by up to 1.3%."]}, "run_times": {"this_property": ["r²SCAN single point with band energies, 65 runs (24 atoms, 240 k-points, spin-polarised): from 69 s (bands at 63 k-points) to 2.9 min (bands at 272 k-points) on 16 vCPUs (AMD EPYC), summing to 2.5 h.", "BoltzTraP2, band interpolation and Boltzmann transport, 5 runs (24 atoms): from 12 s (20 bands, 63 irreducible k-points) to 88 s (24 bands, 3,162 irreducible k-points) on 4 vCPUs (AMD EPYC), summing to 2.6 min.", "BoltzTraP2, band interpolation and Boltzmann transport (24 atoms, 24 bands, 9,528 irreducible k-points): 4.9 min on 32 vCPUs (AMD EPYC).", "Together these used 44 vCPU-hours."]}}